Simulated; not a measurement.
{"material": "Nb₃Ir on Ga₂AsSb(110)", "family": "metallic compounds on III–V and II–VI semiconductors", "design": {"semiconductor": "Ga2AsSb", "face": "(110)", "contact": "Nb3Ir"}, "name": "Nb₃Ir on Ga₂AsSb(110)", "semiconductor": "Ga2AsSb", "semiconductor_face": "(110)", "contact": "Nb3Ir", "contact_structure": "relaxed from COD 4124664", "contact_space_group": "Pm-3n", "spin": "none, so any magnetic order is left out", "terminating_element": null, "segregated_element": null, "method": "Periodic cells of alternating semiconductor and contact, each with two interfaces and its own orientation of the contact, which takes the strain. The learned potential PET-MAD chose each cell's endings and arrangement. Our DFT code then relaxed all but the semiconductor's middle in r²SCAN (PAW, 480 eV). A barrier joins r²SCAN's Fermi level to the bulk's HSE06 band edges through the electrostatic potential in that middle, with spin–orbit coupling in the valence edge. It and the interface energy are means of the cell's two interfaces. The interface energy is against the bulk semiconductor and the strained contact, whose strain energy is the learned potential's, at the chemical potentials given, which are in the middle of any range that is left free, and against the pure element for any added atoms. That with no reservoir has each cell at the potentials that favour it least, of those that the two crystals allow with the difference between the two mixed elements held as given. A relaxation has settled once its forces are under 0.12 eV/Å and the next step promises under 0.03 eV, or once they are under 0.35 eV/Å and two steps have gained under 0.03 eV.", "check_against_measurements": {"summary": "This method failed its comparison with measurements on such contacts. Against 47 published barriers of cleanly laid contacts on III–V crystals, nearly all pure metals and two on an antimony-covered face, it was 0.30 eV off (root mean square), and 0.19 eV too low on average. The difference between two contacts on one crystal was 0.22 eV off, which is worse than the 0.17 eV of predicting none, though the difference between two semiconductors under one metal did beat that. These compounds, the ordered alloys and interface energies are unchecked. So these values are this method's, and aren't known to be a real contact's.", "properties": {}}, "notes": ["with one cell, the barrier is that of the arrangement found, and another search could give a different one", "arsenic's chemical potential is against its layers as r²SCAN relaxed them, which lie much further apart than in grey arsenic", "every interface is clean and at 0 K; the search lets the outer 3 to 4 Å of each crystal mix, which for a reactive metal can take up most or all of the contact, as that may be only 11 Å thick", "the search is short and can miss the lowest arrangement, and the barriers have no image lowering or band bending", "the k-mesh is shifted to leave out the zone's centre, so states at a band's very edge aren't sampled; a negative barrier means that the Fermi level lies in the band, and its size is rough", "VASP supplied the band edges' small steps from the k-mesh to the true extrema, and the spin–orbit shift", "the two mixed elements' chemical potentials differ as the energies of formation of GaAs and GaSb do, or as nearly as the contact allows", "Ga₂AsSb is an ordered crystal, which stands for the alloy with equal parts", "a parent compound's calculated gap is 0.2 to 0.4 eV too narrow, so this crystal's is probably narrower than the real alloy's"], "caution": "Some of these results are doubtful; see the notes after them.", "electron_barrier_eV": 0.1, "hole_barrier_eV": 0.31, "hse06_band_gap_eV": 0.41, "interface_energy_J_per_m2": 0.87, "interface_energy_with_no_reservoir_J_per_m2": 1.07, "values_are": "means over the cells", "cells_without_a_result": 0, "barrier_standard_error_eV": 0.21, "barrier_standard_error_is": "from the difference between a cell's two interfaces", "chemical_potentials_against_the_elements_eV": {"Ga": -0.2, "As": -0.63, "Sb": -0.2, "Nb": -0.33, "Ir": -0.98}, "cells": [{"contact_face": "(110)", "contact_strains_percent": [-0.7, -0.7], "area_angstrom2": 74.0, "formula": "As18Ga39Ir15Nb49Sb18", "electron_barrier_eV": 0.1, "hole_barrier_eV": 0.31, "interface_energy_J_per_m2": 0.87, "rough_electron_barriers_at_the_semiconductors_upper_and_lower_faces_from_the_field_in_its_middle_eV": [0.31, -0.11], "k_mesh": [4, 4, 1], "largest_force_eV_per_angstrom": 0.136, "relaxation_settled": true, "thickest_mixed_layer_angstrom": 1.5, "contact_atoms": 64, "contact_atoms_over_3.6_angstrom_from_the_semiconductors": 39, "structure_from_the_learned_potential": {"lattice_angstrom": [[4.176, 5.905, 0.0], [-8.351, 5.905, 0.0], [-0.342, 3.065, 39.837]], "species": ["Nb", "Nb", "Nb", "Nb", "Nb", "Nb", "Nb", "Nb", "Nb", "Nb", "Nb", "Nb", "Ir", "Ga", "Ir", "Ir", "Ga", "Sb", "Sb", "Nb", "Ga", "Ga", "Sb", "As", "As", "Ga", "As", "Ga", "Ga", "Ga", "Ga", "Ga", "Sb", "Sb", "Sb", "As", "Ga", "As", "Ga", "As", "Ga", "Ga", "Sb", "Ga", "Sb", "Ga", "Sb", "As", "Ga", "As", "Ga", "As", "Ga", "Ga", "Sb", "Ga", "Sb", "Ga", "Sb", "As", "Ga", "As", "Ga", "As", "Ga", "Ga", "Sb", "Ga", "Sb", "Ga", "Sb", "As", "As", "Ga", "As", "Ga", "Ga", "Ga", "Ga", "Sb", "Ga", "Sb", "Sb", "As", "Ga", "Ga", "Ga", "Ga", "Ga", "As", "As", "Nb", "Nb", "Nb", "Nb", "Nb", "Nb", "Nb", "Nb", "Nb", "Nb", "Nb", "Nb", "Ir", "Ir", "Ir", "Ir", "Nb", "Nb", "Nb", "Nb", "Nb", "Nb", "Nb", "Nb", "Nb", "Nb", "Nb", "Nb", "Ir", "Ir", "Ir", "Ir", "Nb", "Nb", "Nb", "Nb", "Nb", "Nb", "Nb", "Nb", "Nb", "Nb", "Nb", "Nb", "Ir", "Ir", "Ir", "Ir"], "cartesian_positions_angstrom": [[-3.862, 4.514, -15.718], [1.385, 7.436, -15.728], [-2.814, 10.401, -15.669], [0.323, 1.488, -15.659], [-1.241, 5.941, -14.79], [0.854, 4.456, -14.735], [-3.357, 7.436, -14.678], [-5.452, 8.91, -14.649], [-0.735, 8.877, -13.893], [-1.758, 3.016, -13.886], [3.423, 5.9, -13.798], [-5.923, 5.994, -13.747], [0.797, 6.694, -13.177], [-3.274, 5.096, -13.135], [-3.351, 9.663, -13.092], [0.737, 2.28, -13.001], [-0.405, 4.611, -12.21], [-5.012, 7.813, -11.83], [-1.75, 7.363, -11.808], [2.315, 4.555, -11.685], [-5.196, 4.548, -11.527], [-7.608, 5.772, -11.459], [-1.585, 1.543, -11.356], [0.077, 4.576, -9.494], [-4.09, 10.437, -9.371], [-6.27, 8.958, -9.479], [-4.19, 4.293, -9.297], [-2.118, 8.815, -9.397], [-1.96, 3.168, -9.298], [0.027, 5.811, -7.32], [-4.22, 5.775, -7.301], [-4.172, 11.742, -7.265], [-6.254, 7.408, -7.362], [-2.117, 7.304, -7.289], [2.105, 7.4, -7.29], [-4.176, 4.429, -5.22], [-2.088, 8.96, -5.22], [-4.176, 10.334, -5.22], [2.088, 3.055, -5.22], [0.0, 4.429, -5.22], [-2.088, 3.055, -5.22], [-4.176, 5.803, -3.132], [-2.088, 7.381, -3.132], [-4.176, 11.708, -3.132], [-6.264, 7.381, -3.132], [0.0, 5.803, -3.132], [2.088, 7.381, -3.132], [-4.176, 4.429, -1.044], [-2.088, 8.96, -1.044], [-4.176, 10.334, -1.044], [2.088, 3.055, -1.044], [0.0, 4.429, -1.044], [-2.088, 3.055, -1.044], [-4.176, 5.803, 1.044], [-2.088, 7.381, 1.044], [-4.176, 11.708, 1.044], [-6.264, 7.381, 1.044], [0.0, 5.803, 1.044], [2.088, 7.381, 1.044], [-4.176, 4.429, 3.132], [-2.088, 8.96, 3.132], [-4.176, 10.334, 3.132], [2.088, 3.055, 3.132], [0.0, 4.429, 3.132], [-2.088, 3.055, 3.132], [-4.176, 5.803, 5.22], [-2.088, 7.381, 5.22], [-4.176, 11.708, 5.22], [-6.264, 7.381, 5.22], [0.0, 5.803, 5.22], [2.088, 7.381, 5.22], [-4.127, 10.284, 7.194], [-0.087, 4.392, 7.227], [2.054, 3.221, 7.151], [-4.139, 4.425, 7.314], [-2.006, 8.876, 7.455], [-2.13, 2.916, 7.464], [-4.223, 11.832, 9.058], [-4.07, 6.039, 9.162], [-6.287, 7.51, 9.149], [-0.141, 5.485, 9.421], [1.963, 7.249, 9.712], [-1.935, 7.449, 9.781], [-3.66, 10.484, 11.07], [-0.661, 3.636, 11.215], [-4.762, 6.03, 11.523], [-6.293, 8.568, 11.54], [-7.93, 6.721, 12.487], [-3.681, 8.254, 12.518], [-3.746, 3.792, 12.594], [0.558, 5.544, 12.606], [-2.095, 1.796, 12.858], [-1.103, 7.53, 13.03], [3.005, 4.574, 13.14], [-2.074, 10.473, 13.167], [0.483, 3.13, 14.022], [-1.578, 4.593, 14.086], [-5.785, 7.487, 14.107], [-3.65, 6.032, 14.218], [-3.18, 9.026, 15.024], [-4.229, 11.964, 15.031], [-0.056, 8.95, 15.077], [1.071, 6.168, 15.074], [-1.567, 2.404, 15.881], [-5.793, 9.751, 15.909], [-1.582, 6.8, 15.931], [-5.786, 5.299, 15.948], [-0.024, 4.586, 16.825], [-4.222, 7.542, 16.855], [-7.329, 7.559, 16.822], [-3.158, 4.58, 16.864], [2.586, 6.065, 17.77], [-1.603, 9.007, 17.768], [-3.692, 10.49, 17.76], [0.503, 7.54, 17.789], [-1.068, 3.11, 18.657], [-5.255, 6.062, 18.68], [-6.294, 9.024, 18.684], [-2.108, 6.071, 18.674], [-7.859, 6.803, 19.592], [-3.683, 3.851, 19.594], [0.493, 5.321, 19.591], [-3.689, 8.276, 19.592], [2.062, 7.536, 20.514], [-2.117, 10.501, 20.49], [-5.25, 10.497, 20.517], [-1.075, 7.539, 20.498], [0.49, 3.104, 21.424], [-3.685, 6.064, 21.417], [-5.779, 7.544, 21.426], [-1.59, 4.577, 21.413], [1.017, 6.069, 22.356], [-3.159, 9.034, 22.331], [-4.213, 11.958, 22.383], [-0.029, 9.022, 22.346], [-5.784, 9.768, 23.276], [-1.583, 6.796, 23.223], [-1.595, 2.356, 23.268], [-5.782, 5.333, 23.254]]}, "structure_relaxed_in_r2scan": {"lattice_angstrom": [[4.176, 5.905, 0.0], [-8.351, 5.905, 0.0], [-0.402, 3.052, 39.784]], "species": ["Nb", "Nb", "Nb", "Nb", "Nb", "Nb", "Nb", "Nb", "Nb", "Nb", "Nb", "Nb", "Ir", "Ga", "Ir", "Ir", "Ga", "Sb", "Sb", "Nb", "Ga", "Ga", "Sb", "As", "As", "Ga", "As", "Ga", "Ga", "Ga", "Ga", "Ga", "Sb", "Sb", "Sb", "As", "Ga", "As", "Ga", "As", "Ga", "Ga", "Sb", "Ga", "Sb", "Ga", "Sb", "As", "Ga", "As", "Ga", "As", "Ga", "Ga", "Sb", "Ga", "Sb", "Ga", "Sb", "As", "Ga", "As", "Ga", "As", "Ga", "Ga", "Sb", "Ga", "Sb", "Ga", "Sb", "As", "As", "Ga", "As", "Ga", "Ga", "Ga", "Ga", "Sb", "Ga", "Sb", "Sb", "As", "Ga", "Ga", "Ga", "Ga", "Ga", "As", "As", "Nb", "Nb", "Nb", "Nb", "Nb", "Nb", "Nb", "Nb", "Nb", "Nb", "Nb", "Nb", "Ir", "Ir", "Ir", "Ir", "Nb", "Nb", "Nb", "Nb", "Nb", "Nb", "Nb", "Nb", "Nb", "Nb", "Nb", "Nb", "Ir", "Ir", "Ir", "Ir", "Nb", "Nb", "Nb", "Nb", "Nb", "Nb", "Nb", "Nb", "Nb", "Nb", "Nb", "Nb", "Ir", "Ir", "Ir", "Ir"], "cartesian_positions_angstrom": [[-3.797, 4.502, -15.662], [1.426, 7.443, -15.694], [-2.746, 10.408, -15.633], [0.362, 1.496, -15.618], [-1.155, 5.913, -14.727], [0.918, 4.459, -14.724], [-3.286, 7.441, -14.64], [-5.384, 8.908, -14.619], [-0.663, 8.89, -13.838], [-1.703, 3.007, -13.841], [3.465, 5.893, -13.745], [-5.843, 5.986, -13.769], [0.871, 6.689, -13.114], [-3.21, 5.079, -13.063], [-3.252, 9.674, -13.048], [0.812, 2.206, -12.94], [-0.269, 4.546, -12.184], [-4.968, 7.83, -11.814], [-1.678, 7.293, -11.799], [2.409, 4.57, -11.596], [-5.215, 4.62, -11.497], [-7.552, 5.85, -11.424], [-1.565, 1.546, -11.285], [-0.008, 4.597, -9.471], [-4.074, 10.465, -9.392], [-6.389, 8.948, -9.485], [-4.24, 4.25, -9.289], [-2.185, 8.778, -9.385], [-2.003, 3.165, -9.276], [0.005, 5.818, -7.297], [-4.252, 5.753, -7.306], [-4.182, 11.734, -7.266], [-6.266, 7.414, -7.371], [-2.148, 7.286, -7.27], [2.087, 7.393, -7.281], [-4.176, 4.429, -5.22], [-2.088, 8.96, -5.22], [-4.176, 10.334, -5.22], [2.088, 3.055, -5.22], [0.0, 4.429, -5.22], [-2.088, 3.055, -5.22], [-4.176, 5.803, -3.132], [-2.088, 7.381, -3.132], [-4.176, 11.708, -3.132], [-6.264, 7.381, -3.132], [0.0, 5.803, -3.132], [2.088, 7.381, -3.132], [-4.176, 4.429, -1.044], [-2.088, 8.96, -1.044], [-4.176, 10.334, -1.044], [2.088, 3.055, -1.044], [0.0, 4.429, -1.044], [-2.088, 3.055, -1.044], [-4.176, 5.803, 1.044], [-2.088, 7.381, 1.044], [-4.176, 11.708, 1.044], [-6.264, 7.381, 1.044], [0.0, 5.803, 1.044], [2.088, 7.381, 1.044], [-4.176, 4.429, 3.132], [-2.088, 8.96, 3.132], [-4.176, 10.334, 3.132], [2.088, 3.055, 3.132], [0.0, 4.429, 3.132], [-2.088, 3.055, 3.132], [-4.176, 5.803, 5.22], [-2.088, 7.381, 5.22], [-4.176, 11.708, 5.22], [-6.264, 7.381, 5.22], [0.0, 5.803, 5.22], [2.088, 7.381, 5.22], [-4.119, 10.288, 7.189], [-0.1, 4.412, 7.224], [2.044, 3.248, 7.14], [-4.149, 4.41, 7.3], [-2.02, 8.862, 7.467], [-2.13, 2.92, 7.458], [-4.206, 11.846, 9.05], [-4.096, 6.005, 9.163], [-6.262, 7.518, 9.11], [-0.14, 5.488, 9.451], [1.985, 7.264, 9.704], [-1.96, 7.429, 9.793], [-3.643, 10.461, 11.039], [-0.572, 3.577, 11.195], [-4.815, 5.965, 11.49], [-6.282, 8.59, 11.494], [-7.909, 6.668, 12.454], [-3.633, 8.207, 12.432], [-3.757, 3.757, 12.522], [0.574, 5.531, 12.586], [-2.062, 1.783, 12.893], [-1.101, 7.506, 13.099], [3.027, 4.527, 13.173], [-2.079, 10.429, 13.192], [0.514, 3.096, 13.932], [-1.56, 4.567, 14.096], [-5.754, 7.476, 14.058], [-3.651, 5.988, 14.201], [-3.191, 8.999, 15.009], [-4.198, 11.949, 15.023], [-0.038, 8.938, 15.052], [1.088, 6.161, 15.05], [-1.569, 2.387, 15.888], [-5.777, 9.742, 15.918], [-1.575, 6.794, 15.92], [-5.794, 5.279, 15.95], [-0.017, 4.569, 16.811], [-4.225, 7.495, 16.834], [-7.32, 7.578, 16.802], [-3.158, 4.574, 16.853], [2.598, 6.049, 17.757], [-1.605, 8.994, 17.748], [-3.683, 10.478, 17.753], [0.497, 7.526, 17.776], [-1.063, 3.108, 18.644], [-5.254, 6.044, 18.664], [-6.293, 9.0, 18.67], [-2.1, 6.049, 18.654], [-7.858, 6.785, 19.587], [-3.682, 3.84, 19.581], [0.503, 5.317, 19.581], [-3.684, 8.268, 19.575], [2.071, 7.527, 20.499], [-2.118, 10.485, 20.482], [-5.254, 10.485, 20.496], [-1.07, 7.526, 20.483], [0.488, 3.091, 21.409], [-3.675, 6.061, 21.397], [-5.772, 7.528, 21.41], [-1.589, 4.576, 21.395], [1.029, 6.052, 22.339], [-3.158, 9.024, 22.335], [-4.207, 11.942, 22.377], [-0.036, 9.001, 22.327], [-5.767, 9.76, 23.258], [-1.581, 6.782, 23.217], [-1.6, 2.346, 23.26], [-5.771, 5.313, 23.237]]}}], "notes_on_the_results": {"notes": ["at electron barriers under 0.19 eV the Fermi level is inside r²SCAN's own conduction band, whose electrons may hold the barrier up", "the search could add or remove atoms at the chemical potentials given, as if from a reservoir, and the interface energy includes what that gained; had the two crystals been their only source, with pure elements left over or the alloy's proportions shifted, the same cells would give 1.07 J/m², or less if those elements reacted in turn"]}, "run_times": ["structure search with the learned potential PET-MAD (139 atoms): 1,095 s on 16 vCPUs (AMD EPYC).", "r²SCAN relaxation in our DFT code (139 atoms): 438 s on 16 vCPUs (Intel Xeon).", "r²SCAN single point in our DFT code (139 atoms): 300 s on 60 vCPUs (AMD EPYC)."]}